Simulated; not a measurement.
{"formula": "Ti3Ni", "space_group": "Pm-3n", "property": "orbital make-up of the electronic states", "method": {"name": "r²SCAN, with Löwdin's projections of the states", "program": "our DFT code", "known_error": "In our tests on 61 crystals, our DFT code and VASP agreed within 0.05 eV on a centre and 1 point on a share nine times in ten, but another choice of orbitals often changes a share by 10 to 60% of itself, and typically moves a centre by 0.1 eV, or by 0.3 for an early metal's d and 0.7 for a metal's p."}, "notes": ["Our DFT code projects the states on free atoms' orbitals, made orthogonal by Löwdin's method, and our own script averages over energy, so counts and shares are approximate.", "A shell's centre is the mean energy of the middle 80% of its filled states, over all its element's atoms, and its marks are the means around their 10% and 90% points. Its count includes its share of the bonds, so a formally empty shell has one too.", "Energies are from the Fermi level, and states are counted down to −12 eV, or −17 for Ti 3d. A shell may have gaps between its marks, so its centre is a mean and needn't be a level. Weight in a distant band can pull a mark far out, and the centre too.", "Densities of states are of both spins, and are converged to about 5%, except beside narrow peaks and in dips. Those at the Fermi level are averaged over about 0.1 eV, so beside a steep edge they take in its tail.", "The rest of the states lies in shells that aren't named, such as most elements' outer s, or in no orbital, as between the atoms. Most metals' empty p shells aren't projected on, so their neighbours' counts and shares take in part of that weight."], "caution": "The crystal's structure or ground state is in some doubt; see the notes after the results.", "structure": {"cell": {"a": 4.926}, "sites": [["Ti", "6c", 0.25, 0, 0.5], ["Ni", "2a", 0, 0, 0]], "relaxed_in": "r²SCAN", "starting_structure": "a calculated one from the Alexandria database"}, "values": {"filled_shells": {"Ti 3d": {"electrons_per_atom": 3.0, "centre_eV": -1.31, "lower_mark_eV": -3.1, "upper_mark_eV": -0.3}, "Ni 3d": {"electrons_per_atom": 8.8, "centre_eV": -2.19, "lower_mark_eV": -2.9, "upper_mark_eV": -1.1}}, "states_at_the_fermi_level_per_eV_per_atom": 0.88, "mean_states_per_eV_per_atom_in_ranges_from_the_fermi_level": {"−1.5 to 0 eV": 1.33, "−0.3 to 0 eV": 0.91, "0 to 0.3 eV": 0.93, "0 to 1.5 eV": 1.16}, "shares_at_the_fermi_level_percent": {"Ti 3d": 77, "Ni 3d": 9, "the rest": 14}, "states_at_the_fermi_level_per_eV_per_atom_of_its_element": {"Ti 3d": 0.9, "Ni 3d": 0.32}}, "ground_state": {"method": "r²SCAN", "program": "our DFT code", "energy_above_hull_meV_per_atom": 31, "magnetic_order": "antiferromagnetic", "kind_of_order_is_decided_in_this_method": false}, "repeats": [{"of": "the analysis of the shells", "report": ["Our own script projected VASP's r²SCAN states of our DFT code's structure on free atoms' orbitals, made orthogonal by Löwdin's method, so counts and shares are approximate.", "Filled states per atom, of the shells that this analysis covers, with their centre, and in brackets their mean energies around the 10% and the 90% mark: Ti 3d, 3.0 electrons at −1.32 eV (−3.08 to −0.30); Ni 3d, 8.7 electrons at −2.19 eV (−2.91 to −1.12).", "Energies are from the Fermi level, and states are counted down to −12 eV, or −17 for Ti 3d. A shell may have gaps between its marks, and a little weight in a distant band can pull either one far out."]}, {"of": "the analysis of the Fermi level", "report": ["Our own script projected VASP's r²SCAN states of our DFT code's structure on free atoms' orbitals, made orthogonal by Löwdin's method, so counts and shares are approximate.", "States at the Fermi level, per eV and per atom of each element: Ti 3d 0.890 and Ni 3d 0.321. So the states there are 77% Ti 3d, 9% Ni 3d and 14% in other orbitals.", "All the states, of both spins, per eV and atom: 0.867 at the Fermi level. Below it they average 0.901 over 0.3 eV and 1.328 over 1.5 eV, and above it 0.912 and 1.160.", "Within 1.5 eV of the Fermi level, and averaged over about 0.1 eV, that density is highest (2.04) at −0.70 eV, and stays above half of that from −1.18 to −0.23 eV. It is lowest (0.34) at −1.45 eV."]}], "notes_on_the_results": {"notes": ["Within 1.5 eV of the Fermi level the density of states, per eV and atom and averaged over about 0.1 eV, is highest (2.04) at +1.05 eV. Within 1.5 eV of the Fermi level it is lowest (0.33) at −1.45 eV.", "The remaining notes are on the crystal's structure and ground state.", "The magnetic order is undecided, since the lowest states are too close to rank with confidence. DFT often gives a metal weak moments that the real one lacks, so this one's may not be real.", "In its magnetic order, a distortion strains the crystal by up to 1.1%, which is averaged out in the structure that is given."]}, "run_times": {"this_property": ["Our DFT code, r²SCAN single point with density of states (16 atoms, 175 k-points, 1,300-point k-mesh for the density of states, spin-polarised): 50 s on 16 vCPUs (AMD EPYC)."]}}